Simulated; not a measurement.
{"formula": "Pd8Sb", "space_group": "I4/mmm", "property": "Bader charges", "method": {"name": "r²SCAN, with Bader's analysis of the density", "program": "our DFT code", "known_error": "In our tests on over 100 crystals, our DFT code's and VASP's mean charges of an element differed by 0.01 e in the median, and by about 0.3 e at most, in perchlorates, where our DFT code's match a calculation with all the electrons."}, "notes": ["A Bader charge is not an oxidation state: in a salt it's usually smaller, and in an alloy it also counts how the atoms share the space.", "Our own script averages the atoms' charges, and gives any maximum of the density on a bond between two like atoms of a non-metal or metalloid to those atoms.", "Electrons between the atoms, as in an electride, count as an atom's unless the density has a maximum there.", "The values leave out spin–orbit coupling."], "structure": {"cell": {"a": 8.316, "c": 4.012}, "sites": [["Pd", "8h", 0.333, 0.333, 0], ["Pd", "8i", 0.3338, 0, 0], ["Sb", "2a", 0, 0, 0]], "relaxed_in": "r²SCAN", "starting_structure": "a calculated one from the Alexandria database"}, "values": {"mean_charges_e": {"Pd": -0.09, "Sb": 0.75}, "mean_basin_volumes_Å3": {"Pd": 15.3, "Sb": 16.3}}, "ground_state": {"method": "r²SCAN", "program": "our DFT code", "energy_above_hull_meV_per_atom": 1, "magnetic_order": "none"}, "run_times": {"this_property": ["Our DFT code, r²SCAN single point with Bader charges (9 atoms, 648 k-points): 26 s on 4 vCPUs (AMD EPYC)."]}}